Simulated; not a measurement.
{"formula": "V12FeAl3", "space_group": "Pmmm", "property": "electric field gradients and quadrupole couplings", "method": {"name": "r²SCAN", "program": "dft", "known_error": "In our tests on 74 crystals, none a known magnet or with a U, 83 quadrupole couplings lay typically 10% from the measured ones, but small ones can be far off, and in four salts with nearly degenerate d orbitals Fe's Mössbauer splittings were mostly 1.6 to 3 times too large."}, "notes": ["The gradients are for atoms at rest. Vzz is the tensor's principal value of largest size. A coupling is the size of eQVzz/h, for the isotope's tabulated quadrupole moment Q (Stone, IAEA, INDC(NDS)-0833, 2021). A site's number counts its element's sites in the structure's order.", "The gradients are those of the magnetic state, whose order, uneven filling of the orbitals or slight distortion can give a site a gradient or an asymmetry that the structure's symmetry forbids. Where it makes a site's atoms differ, the largest is given. An NQR line leaves out the hyperfine field of that order, which would split it.", "The remaining notes are on the crystal's structure and ground state.", "r²SCAN puts the magnetic metals Cr, Fe and Co too low in energy beside many of their compounds, so one that has been made can seem unstable, most of all where that element is among its competing phases.", "r²SCAN can give a metal moments that are too large, or that the real one lacks, and can choose the wrong order."], "caution": "Some of these results are doubtful; see the notes after them.", "values": {"sites": {"V1": {"Vzz_1e21_V_per_m2": 3.28, "asymmetry": 0.57, "isotope": "51V", "quadrupole_coupling_size_MHz": 4.13, "highest_NQR_line_MHz": 0.854}, "V2": {"Vzz_1e21_V_per_m2": 6.0, "asymmetry": 0.06, "isotope": "51V", "quadrupole_coupling_size_MHz": 7.54, "highest_NQR_line_MHz": 1.62}, "V3": {"Vzz_1e21_V_per_m2": 6.22, "asymmetry": 0.34, "isotope": "51V", "quadrupole_coupling_size_MHz": 7.82, "highest_NQR_line_MHz": 1.66}, "V4": {"Vzz_1e21_V_per_m2": 1.81, "asymmetry": 0.34, "isotope": "51V", "quadrupole_coupling_size_MHz": 2.28, "highest_NQR_line_MHz": 0.482}, "V5": {"Vzz_1e21_V_per_m2": 4.23, "asymmetry": 0.09, "isotope": "51V", "quadrupole_coupling_size_MHz": 5.32, "highest_NQR_line_MHz": 1.14}, "Fe": {"Vzz_1e21_V_per_m2": 0.32, "asymmetry": 0.78}, "Al1": {"Vzz_1e21_V_per_m2": 0.22, "asymmetry": 0.87, "Vzz_axis": "along c", "isotope": "27Al", "quadrupole_coupling_size_MHz": 0.796, "highest_NQR_line_MHz": 0.215}, "Al2": {"Vzz_1e21_V_per_m2": 0.04}}}, "structure": {"cell": {"a": 4.752, "b": 4.724, "c": 9.522}, "sites": [["V", "2m", 0, 0.2567, 0], ["V", "2n", 0, 0.2444, 0.5], ["V", "2s", 0.5, 0, 0.1162], ["V", "2s", 0.5, 0, 0.3685], ["V", "4x", 0.2582, 0.5, 0.2428], ["Fe", "1f", 0.5, 0.5, 0], ["Al", "1h", 0.5, 0.5, 0.5], ["Al", "2q", 0, 0, 0.2491]], "relaxed_in": "r²SCAN", "starting_structure": "a calculated one from the Alexandria database"}, "ground_state": {"method": "r²SCAN", "program": "dft", "energy_above_hull_meV_per_atom": 75, "magnetic_order": "ferrimagnetic"}, "notes_on_the_results": {"notes": ["By Löwdin's projections, Al1's p orbital along the axis of Vzz holds 0.94 electrons, and the two across it 0.93 each on average; Al2's p orbital along the axis of Vzz holds 0.93 electrons, and the two across it 0.94 each on average. These counts move charge from anions to cations, so they compare only between sites with like neighbours, and to about 0.03 electron. In our tests an imbalance of under 0.2 electron followed the gradient poorly.", "At V1, V2, V3, V4, V5 and Fe, a coarser mesh of k-points may change the gradient by up to a quarter, or by 0.04 × 10²¹ V/m² where it is small.", "At Al2 the asymmetry comes out as 0.35, with Vzz along c, and 27Al's coupling and highest NQR line as 0.135 and 0.04 MHz. Only Vzz is given as a value, and it shows only that the gradient is near zero, since in a metal so small a one may be mostly the k-mesh's noise.", "Where the asymmetry is near 1, Vzz's sign and axis say little."]}, "run_times": {"this_property": ["r²SCAN single point with electric field gradients, 2 runs (16 atoms, spin-polarised): 64 s (448 k-points) and 2.0 min (900 k-points) on 16 vCPUs (AMD EPYC).", "r²SCAN single point (16 atoms, 448 k-points, spin-polarised): 67 s on 16 vCPUs (AMD EPYC).", "Together these used 67 vCPU-minutes."]}}